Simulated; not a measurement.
{"formula": "Rb3Al2H9", "space_group": "P6_3/mmc", "property": "spin–orbit splittings at the band edges", "method": {"name": "r²SCAN with spin–orbit coupling", "program": "dft", "known_error": "In our tests on 11 semiconductors with no atom heavier than tellurium, r²SCAN's split-off energies were typically 5% under the measured ones (in Carrier and Wei, arXiv:cond-mat/0403409), while its gaps are usually too narrow, and its spin splittings have had only one test against measurement (Sakano et al., arXiv:1205.3005)."}, "notes": ["The bands, and so the gap, were made self-consistent with spin–orbit coupling, with no atom moved.", "The crystal has an inversion, which with time reversal keeps every level twofold, so no band's spins are split.", "Coordinates of k are in the reciprocal axes of the conventional cell.", "The remaining notes are on the crystal's structure and ground state.", "The gap in r²SCAN is typically 20 to 30% too narrow, by our tests."], "values": {"r²SCAN_gap_without_the_coupling_eV": 3.65, "r²SCAN_gap_with_the_coupling_eV": 3.65, "valence_top_at": "M", "conduction_bottom_at": "near k = (0, 0, 0.33)", "valence_spin_splitting_meV": 0, "valence_spin_splitting_coefficient_α_eV_Å": 0, "conduction_spin_splitting_meV": 0, "conduction_spin_splitting_coefficient_α_eV_Å": 0}, "structure": {"cell": {"a": 5.937, "c": 14.445}, "sites": [["Rb", "2b", 0, 0, 0.25], ["Rb", "4f", "1/3", "2/3", 0.0797], ["Al", "4f", "1/3", "2/3", 0.6606], ["H", "6h", 0.5376, 0.0752, 0.25], ["H", "12k", 0.1907, 0.3814, 0.6039]], "relaxed_in": "r²SCAN", "starting_structure": "a calculated one from the Alexandria database"}, "ground_state": {"method": "r²SCAN", "program": "dft", "energy_above_hull_meV_per_atom": 0, "magnetic_order": "none"}, "notes_on_the_results": {"notes": ["Without the coupling, neither edge is a threefold level that lies clear of the other bands, so no split-off energy is given."]}, "run_times": {"this_property": ["r²SCAN+SOC single point with band energies (28 atoms, 32 k-points, with a search for the band edges over many further k-points): 7 s on 16 vCPUs (AMD EPYC)."]}}